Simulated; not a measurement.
{"formula": "Mg2Pd3Ga2", "space_group": "C2/m", "property": "plasma frequency and Fermi velocity", "method": {"name": "r²SCAN", "program": "The DFT code and BoltzTraP2 26.3.1", "known_error": "In our tests on 28 metals, its plasma frequencies missed the measured ones by 13% in the median and were mostly too high, most of all in the magnets Fe and FeSn, at 1.7 and 2.6 times the measured."}, "notes": ["BoltzTraP2 interpolated the bands from 1411 irreducible k-points. The sums over the Fermi surface are at 300 K, without spin–orbit coupling. The plasma frequency is Drude's, unscreened. All electrons are taken to have one mean free path λ, which isn't calculated. Correlations that make electrons heavier are left out."], "values": {"plasma_frequency_eV": 5.77, "rms_fermi_velocity_1e5_m_per_s": 8.69, "resistivity_times_mean_free_path_1e-16_ohm_m2": 13.5, "lowest_plasma_frequency_eV": 4.92, "highest_plasma_frequency_eV": 6.49, "resistivity_times_mean_free_path_along_best_axis_1e-16_ohm_m2": 11.1, "resistivity_times_mean_free_path_along_worst_axis_1e-16_ohm_m2": 16.7}, "structure": {"cell": {"a": 9.62, "b": 4.386, "c": 5.218, "beta": 92.41}, "sites": [["Mg", "4i", 0.4154, 0, 0.7456], ["Pd", "2a", 0, 0, 0], ["Pd", "4i", 0.2864, 0, 0.2022], ["Ga", "4i", 0.132, 0, 0.5999]], "relaxed_in": "r²SCAN", "starting_structure": "a calculated one from the Alexandria database"}, "ground_state": {"method": "r²SCAN", "program": "dft", "energy_above_hull_meV_per_atom": 71, "magnetic_order": "none"}, "notes_on_the_results": {"notes": ["The plasma frequency is 6.49 eV along b, 5.78 at 11° from the normal to the ab plane and 4.92 at 11° from a, with a root mean square of 5.77. On their own k-mesh, these sums have 0.26 states per eV and atom at the Fermi level.", "The resistivity times λ is 11.1 × 10⁻¹⁶ Ω m² along b, 14.0 at 14° from the normal to the ab plane and 16.7 at 14° from a, with a harmonic mean of 13.5.", "The remaining notes are on the crystal's structure and ground state.", "Another structure of this formula, one from Alexandria in space group C2/m too but with its atoms arranged differently, lies 50 meV per atom below the crystal."]}, "run_times": {"this_property": ["r²SCAN single point with band energies, 5 runs (7 atoms, 384 k-points): from 6 s (bands at 512 k-points) to 12 s (bands at 1,411 k-points) on 16 vCPUs, summing to 43 s.", "BoltzTraP2, band interpolation and Boltzmann transport, 3 runs (7 atoms, 4 bands): from 8 s (186 irreducible k-points) to 14 s (1,411 irreducible k-points) on 4 vCPUs (AMD EPYC), summing to 30 s.", "Together these used 13 vCPU-minutes."]}}